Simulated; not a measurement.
{"property": "hyperfine couplings of a paramagnetic defect, as ESR and ENDOR would see them", "host": "rock-salt MgO", "formula": "MgO", "defect": "a vacancy of Mg next to an interstitial H", "symbol": "v_Mg–H_i", "charge": 1, "spin_S": "1", "method": "Every coupling is calculated by DFT, and not measured, in the plane-wave PAW program VASP 6.6.1 (a patched build), with the tensors as in Szász, Hornos, Marsman and Gali (Phys. Rev. B 88, 075202). Each is under its method's name: the screened hybrid HSE06; DD-PBE0, an unscreened hybrid with a share of 1/ε∞ = 0.333 of exact exchange (with ε∞ from r²SCAN in our DFT code); the meta-GGA r²SCAN; or the GGA PBEsol. With less exact exchange a trapped carrier tends to spread further. The cell has 160 sites, on r²SCAN's lattice from our DFT code, with the Γ point alone, a cutoff of 405 eV and the PAW files H, Mg_pv and O. The starting structure and the spin came from an earlier search over sites, shapes and spins, in r²SCAN and HSE06 in our DFT code. HSE06 relaxed it at that spin, aiming at forces under 0.05 eV/Å. Each method was then made self-consistent at that one structure and spin, from HSE06's orbitals. The contact term includes VASP's perturbative term for the core's polarisation at O, which VASP finds with a GGA's potential in every method. It leaves out the frozen core's polarisation at Mg. No zero-field splitting is given, since this method can't give one for spins on heavier atoms or on separate anions. The calculation is scalar-relativistic, with no spin–orbit coupling, and so has no g shift and no orbital term. It has no vibrations either. Nuclear spins, moments and abundances are from EasySpin's table, after Stone (IAEA INDC(NDS)-0658 and 0650).", "lab_check": "For nuclei other than transition-metal guests' own, the method passed its check against 73 measured couplings of 45 centres: HSE06's median error in a coupling's size was 7%, with 65 within 30%. DD-PBE0's was 7%, r²SCAN's 10% and PBEsol's 19%. HSE06's median error in 16 measured quadrupole couplings' sizes was 8%, and 58 of 71 centres had the point group of their source's model. Signs weren't checked, and many of the measured values were read from abstracts or from others' tables. Another 8 measured centres have no finished calculation.", "known_error": "In tests in HSE06 on a few centres, the largest coupling of the atom with the most spin changed by up to 7% in a cell twice as large (5 centres, in SiC, AlN, Si₃N₄ and HfO₂), by up to 3% with a higher cutoff and finer grids (9 centres), and by under 1% when relaxed further (10). In the first two of those tests, weaker couplings changed by up to 11% and 6%. All of those were at the Γ point. For five more centres in smaller cells of InGaZnO₄, In₂O₃ and ZnO, three of them at a mean-value point, the higher cutoff and finer grids changed none by over 4%. In narrower gaps the spin reaches further, and the errors are larger: for Se⁺ in Si, in PBEsol, 512 sites on a mesh changed the nearest Si's coupling by about 20%, and a weaker one by over a factor of two. Each PAW file was tested on a few small radicals or free ions, against all-electron X2C in PySCF in the same functional, with the coupling's operator by our own code. Each isotope below has VASP's error in a for the worst test with s-like spin, and for the worst with pure p or d spin, whose a comes from polarisation alone, where there was such a test. Those errors are percentages of the all-electron HSE06 value, and a positive one lies on the side away from zero. With p or d spin, much of r²SCAN's and PBEsol's difference from HSE06 in a is this error in the core's treatment, so b and the atoms' spins compare the functionals more fairly. The field gradients weren't tested in that way. Quadrupole couplings of B, Zn, Ga, Ge and In may be somewhat off. Searching 61 defects again, with three times the random moves, found a lower state at 7 of their 183 stable charges (4%).", "definitions": "Couplings are for H = S·A·I, with the state's whole spin S, and include the sign of the isotope's magnetic moment. The isotropic part a is the contact term. The axial part b is half of the dipolar principal value of largest size, so an axial tensor has a + 2b along its axis and a − b across it. At g = 2, 28.0 MHz splits a line by 1 mT. Vzz is the electric field gradient's principal value of largest size, and η is |Vxx − Vyy|/|Vzz|. In the methods other than HSE06, b and Vzz are from the principal values whose axes lie nearest to HSE06's. An atom's spin is the net spin, in electrons, of all the space that is nearer to it than to any other atom, so a vacancy's is shared among its neighbours. The parts by angular momentum are those within its PAW sphere, which misses much of a diffuse orbital and can take in some of a neighbour's. Places are in Å from the defect's middle. They and the axes are in the Cartesian frame of the primitive cell below. A small v is a vacancy.", "notes": ["DD-PBE0 gathers the spin more tightly, and has a force of 0.3 eV/Å at this structure. In a host that screens so weakly HSE06 can still spread a hole too far."], "structure_in_HSE06": {"in_words": "One H lies between the sites, with 1 O at 0.98 Å. A 6-fold site of Mg is empty, 1.05 Å from the H.", "atoms_as_element_x_y_z_spin": ["H 0.05 -0.01 0.52 0.00", "O -0.06 0.01 1.49 0.00", "O -0.07 0.01 -2.62 0.76", "O -2.17 0.01 -0.53 0.72", "O -0.08 -2.18 -0.52 0.12", "O -0.07 2.20 -0.52 0.12", "O 2.14 0.01 -0.51 0.02", "Mg 2.12 0.01 1.55 0.00", "Mg -0.06 -2.16 1.55 0.00", "Mg -0.05 2.17 1.55 0.00", "Mg -2.19 0.01 1.61 0.00", "Mg 2.01 -2.04 -0.52 0.00", "Mg 2.01 2.06 -0.52 0.00"]}, "spin_on_all_atoms_by_element": {"HSE06": {"H": 0.0, "Mg": -0.04, "O": 2.04}, "DD-PBE0": {"H": 0.0, "Mg": -0.03, "O": 2.04}, "r²SCAN": {"H": 0.0, "Mg": -0.05, "O": 2.05}, "PBEsol": {"H": 0.0, "Mg": -0.03, "O": 2.03}}, "isotopes": {"¹H": {"I": "1/2", "γ/2π_MHz/T": 42.577, "natural_abundance_percent": 99.9885, "tests_on_radicals": {"with s-like spin": {"all_electron_a_in_HSE06_MHz": 1440, "VASP's_error_percent": {"HSE06": 0, "r²SCAN": 1, "PBEsol": 0}}}}, "¹⁷O": {"I": "5/2", "γ/2π_MHz/T": -5.774, "Q_barn": -0.0256, "natural_abundance_percent": 0.038, "tests_on_radicals": {"with s-like spin": {"all_electron_a_in_HSE06_MHz": -275, "VASP's_error_percent": {"HSE06": 3, "r²SCAN": 15, "PBEsol": 6}}, "with pure p spin": {"all_electron_a_in_HSE06_MHz": -58.8, "VASP's_error_percent": {"HSE06": 5, "r²SCAN": 69, "PBEsol": 19}}, "VASP's_error_in_b_in_HSE06_percent": 2}}, "²⁵Mg": {"I": "5/2", "γ/2π_MHz/T": -2.608, "Q_barn": 0.199, "natural_abundance_percent": 10.0, "tests_on_radicals": {"with s-like spin": {"all_electron_a_in_HSE06_MHz": -177, "VASP's_error_percent": {"HSE06": 0, "r²SCAN": -6, "PBEsol": 0}}, "VASP's_error_in_b_in_HSE06_percent": 1}}}, "about_the_shells": "No symmetry was imposed on the runs. The approximate point group has those of the crystal's operations that keep the nearby atoms within 0.07 Å (0.2 Å in a flexible network, if its bonds match), and the main spins and their couplings within 15%, in HSE06 or on a mesh if one was run. Spins and tensors are averaged over it, since the supercell and its k-point often have less symmetry than the defect. Where they split like nuclei by more than that, the group found is too low. A shell is the nuclei of one element that lie about as far from the defect's middle and whose principal values match within about 5% of the largest, by symmetry or by chance. Its values are their mean, and its place, neighbours and axis are those of one of them. Only the defect's own atoms, those with the most spin and the most strongly coupled are given, and none that lies nearly as close to the defect's image in the next cell. The values are for one frozen structure, whose spin can be gathered on fewer atoms than ESR finds. A real centre that hops or tunnels between like distortions shows their average, and one on another of the host's sites may differ.", "approximate_point_group": "Cs", "shells": [{"nucleus": "¹H", "count": 1, "role": "the defect's own", "place_Å": "0.05 -0.01 0.52", "from_the_nearest_atom_with_the_most_spin_Å": 3.14, "neighbours": "1 O at 0.98 Å", "spin_on_each_atom": {"HSE06": -0.004, "DD-PBE0": -0.003, "r²SCAN": -0.003, "PBEsol": -0.001}, "isotropic_a_MHz": {"HSE06": 0.22, "DD-PBE0": 0.25, "r²SCAN": 0.09, "PBEsol": -0.09}, "axial_b_MHz": {"HSE06": 1.96, "DD-PBE0": 2.3, "r²SCAN": 1.36, "PBEsol": 1.09}, "principal_values_in_HSE06_MHz": [4.13, -2.3, -1.17], "axis_of_b_in_HSE06": "0.72 0.00 0.69"}, {"nucleus": "¹⁷O", "count": 1, "role": "the one with the most spin in HSE06", "place_Å": "-0.07 0.01 -2.62", "neighbours": "5 Mg at 2.12 to 2.24 Å", "spin_on_each_atom": {"HSE06": 0.764, "DD-PBE0": 0.831, "r²SCAN": 0.609, "PBEsol": 0.482}, "spin_in_its_sphere_in_HSE06": {"s": 0.011, "p": 0.613}, "isotropic_a_MHz": {"HSE06": -22.5, "DD-PBE0": -25.5, "r²SCAN": -38.0, "PBEsol": -11.0}, "core's_part_of_a_in_HSE06_MHz": 47.9, "axial_b_MHz": {"HSE06": -56.4, "DD-PBE0": -61.0, "r²SCAN": -44.7, "PBEsol": -31.6}, "principal_values_in_HSE06_MHz": [-135, 34.7, 33.2], "axis_of_b_in_HSE06": "0.01 0.00 1.00", "quadrupole_coupling_eQVzz/h_MHz": {"HSE06": -14.3, "DD-PBE0": -15.6, "r²SCAN": -10.9, "PBEsol": -7.32}, "η_in_HSE06": 0.02}, {"nucleus": "¹⁷O", "count": 1, "place_Å": "-2.17 0.01 -0.53", "from_the_nearest_atom_with_the_most_spin_Å": 2.96, "neighbours": "5 Mg at 2.12 to 2.23 Å", "spin_on_each_atom": {"HSE06": 0.716, "DD-PBE0": 0.804, "r²SCAN": 0.537, "PBEsol": 0.434}, "spin_in_its_sphere_in_HSE06": {"s": 0.011, "p": 0.578}, "isotropic_a_MHz": {"HSE06": -21.1, "DD-PBE0": -24.4, "r²SCAN": -33.1, "PBEsol": -9.67}, "core's_part_of_a_in_HSE06_MHz": 45.3, "axial_b_MHz": {"HSE06": -53.3, "DD-PBE0": -59.4, "r²SCAN": -39.3, "PBEsol": -28.9}, "principal_values_in_HSE06_MHz": [-128, 32.8, 31.6], "axis_of_b_in_HSE06": "1.00 0.00 -0.04", "quadrupole_coupling_eQVzz/h_MHz": {"HSE06": -13.5, "DD-PBE0": -15.3, "r²SCAN": -9.56, "PBEsol": -6.73}, "η_in_HSE06": 0.03}, {"nucleus": "¹⁷O", "count": 2, "place_Å": "-0.08 -2.18 -0.52", "from_the_nearest_atom_with_the_most_spin_Å": 3.03, "neighbours": "5 Mg at 2.05 to 2.09 Å", "spin_on_each_atom": {"HSE06": 0.116, "DD-PBE0": 0.081, "r²SCAN": 0.148, "PBEsol": 0.133}, "spin_in_its_sphere_in_HSE06": {"s": 0.003, "p": 0.102}, "isotropic_a_MHz": {"HSE06": -6.1, "DD-PBE0": -5.89, "r²SCAN": -9.18, "PBEsol": -2.89}, "core's_part_of_a_in_HSE06_MHz": 8.07, "axial_b_MHz": {"HSE06": -8.66, "DD-PBE0": -6.21, "r²SCAN": -10.2, "PBEsol": -7.86}, "principal_values_in_HSE06_MHz": [-23.4, 3.59, 1.53], "axis_of_b_in_HSE06": "-0.32 0.92 -0.23", "quadrupole_coupling_eQVzz/h_MHz": {"HSE06": -1.6, "DD-PBE0": -1.07, "r²SCAN": -1.93, "PBEsol": -1.39}, "η_in_HSE06": 0.35}, {"nucleus": "¹⁷O", "count": 2, "place_Å": "-4.24 -2.07 -0.52", "from_the_nearest_atom_with_the_most_spin_Å": 5.11, "neighbours": "6 Mg at 2.08 to 2.14 Å", "spin_on_each_atom": {"HSE06": 0.031, "DD-PBE0": 0.026, "r²SCAN": 0.037, "PBEsol": 0.04}, "spin_in_its_sphere_in_HSE06": {"s": 0.001, "p": 0.028}, "isotropic_a_MHz": {"HSE06": -1.06, "DD-PBE0": -1.27, "r²SCAN": -1.97, "PBEsol": -0.55}, "core's_part_of_a_in_HSE06_MHz": 2.27, "axial_b_MHz": {"HSE06": -2.8, "DD-PBE0": -2.45, "r²SCAN": -3.01, "PBEsol": -2.76}, "principal_values_in_HSE06_MHz": [-6.65, 1.76, 1.72], "axis_of_b_in_HSE06": "0.75 0.66 0.01", "quadrupole_coupling_eQVzz/h_MHz": {"HSE06": -0.76, "DD-PBE0": -0.74, "r²SCAN": -0.7, "PBEsol": -0.6}, "η_in_HSE06": 0.51}, {"nucleus": "¹⁷O", "count": 4, "place_Å": "-0.06 2.08 -4.71", "from_the_nearest_atom_with_the_most_spin_Å": 2.94, "neighbours": "6 Mg at 2.08 to 2.14 Å", "spin_on_each_atom": {"HSE06": 0.028, "DD-PBE0": 0.023, "r²SCAN": 0.036, "PBEsol": 0.04}, "spin_in_its_sphere_in_HSE06": {"s": 0.001, "p": 0.025}, "isotropic_a_MHz": {"HSE06": -1.0, "DD-PBE0": -1.17, "r²SCAN": -1.93, "PBEsol": -0.56}, "core's_part_of_a_in_HSE06_MHz": 2.04, "axial_b_MHz": {"HSE06": -2.56, "DD-PBE0": -2.19, "r²SCAN": -3.04, "PBEsol": -2.95}, "principal_values_in_HSE06_MHz": [-6.12, 1.58, 1.55], "axis_of_b_in_HSE06": "0.01 -0.68 0.74", "quadrupole_coupling_eQVzz/h_MHz": {"HSE06": -0.72, "DD-PBE0": -0.68, "r²SCAN": -0.74, "PBEsol": -0.66}, "η_in_HSE06": 0.57}, {"nucleus": "¹⁷O", "count": 1, "place_Å": "-4.25 0.01 1.55", "from_the_nearest_atom_with_the_most_spin_Å": 5.9, "neighbours": "6 Mg at 2.05 to 2.14 Å", "spin_on_each_atom": {"HSE06": 0.029, "DD-PBE0": 0.024, "r²SCAN": 0.036, "PBEsol": 0.039}, "spin_in_its_sphere_in_HSE06": {"p": 0.026}, "isotropic_a_MHz": {"HSE06": -0.82, "DD-PBE0": -1.02, "r²SCAN": -1.82, "PBEsol": -0.52}, "core's_part_of_a_in_HSE06_MHz": 2.12, "axial_b_MHz": {"HSE06": -2.64, "DD-PBE0": -2.27, "r²SCAN": -3.04, "PBEsol": -2.99}, "principal_values_in_HSE06_MHz": [-6.1, 1.82, 1.8], "axis_of_b_in_HSE06": "0.72 0.00 -0.69", "quadrupole_coupling_eQVzz/h_MHz": {"HSE06": -0.66, "DD-PBE0": -0.64, "r²SCAN": -0.62, "PBEsol": -0.56}, "η_in_HSE06": 0.5}, {"nucleus": "²⁵Mg", "count": 1, "place_Å": "-4.39 0.01 -0.53", "from_the_nearest_atom_with_the_most_spin_Å": 4.81, "neighbours": "6 O at 2.00 to 2.23 Å", "spin_on_each_atom": {"HSE06": 0.005, "DD-PBE0": 0.008, "r²SCAN": 0.004, "PBEsol": 0.004}, "spin_in_its_sphere_in_HSE06": {"s": -0.002, "d": 0.002}, "isotropic_a_MHz": {"HSE06": 2.96, "DD-PBE0": 2.91, "r²SCAN": 2.06, "PBEsol": 1.33}, "axial_b_MHz": {"HSE06": -0.37, "DD-PBE0": -0.44, "r²SCAN": -0.27, "PBEsol": -0.23}, "principal_values_in_HSE06_MHz": [3.33, 3.33, 2.23], "axis_of_b_in_HSE06": "1.00 0.00 -0.02", "quadrupole_coupling_eQVzz/h_MHz": {"HSE06": 4.92, "DD-PBE0": 6.0, "r²SCAN": 2.99, "PBEsol": 1.71}, "η_in_HSE06": 0.05}], "agreement_between_methods": {"about": "Each is against HSE06. The overlap is 1 − Σ|s − s′|/Σ(|s| + |s′|) over all atoms, and is 1 where their spins are the same. The counts and the mean are over the shells above that have a principal value of 5 MHz or more in HSE06, and the mean is of the changes' sizes, in the principal value whose axis lies nearest to that of HSE06's largest.", "DD-PBE0": {"overlap_of_the_atoms'_spins": 0.92, "shells_with_the_same_sign_of_a": "6 of 6", "same_strongest_shell": true, "mean_change_in_the_largest_principal_value_percent": 11}, "r²SCAN": {"overlap_of_the_atoms'_spins": 0.84, "shells_with_the_same_sign_of_a": "6 of 6", "same_strongest_shell": true, "mean_change_in_the_largest_principal_value_percent": 21}, "PBEsol": {"overlap_of_the_atoms'_spins": 0.73, "shells_with_the_same_sign_of_a": "6 of 6", "same_strongest_shell": true, "mean_change_in_the_largest_principal_value_percent": 22}}, "host_crystal": {"space_group": "Fm-3m", "primitive_cell_Å": ["2.1019 -2.1019 0.0000", "-2.1019 0.0000 -2.1019", "2.1019 2.1019 0.0000"], "supercell_matrix": [[1, 4, 5], [-1, -2, 3], [3, -2, -1]], "nearest_image_Å": 12.6}, "run_times": ["a rough start in PBEsol or PBEsol+U, an HSE06 relaxation, and the couplings in HSE06 and then in the three other methods, in VASP (160 atoms): 5,956 s on 16 vCPUs (AMD EPYC)."]}